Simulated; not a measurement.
{"formula": "ThSc4Mg3", "space_group": "P4/mmm", "property": "optical response and colour of a metal", "method": {"name": "r²SCAN", "program": "dft", "known_error": "In our tests on 21 metals, its reflectance near 633 nm missed the measured one by 4 percentage points in the median, but by 19 to 28 in copper, TiN and AuAl₂, and in an earlier test by 38 in VN."}, "notes": ["The spectrum is that of independent particles, without local fields or spin–orbit coupling. The free electrons' damping isn't calculated, but taken as 0.1 eV. The transitions between bands are smeared by 0.1 eV, and their lifetimes, which would smooth peaks and dips, are left out.", "A reflectance is a flat surface's at normal incidence, and the colour is that of its mirror reflection in daylight. They and ε are means over polarisations. The film is free-standing and has that mean ε, and the sunlight is AM1.5G. The sphere is far smaller than the wavelength, and a value for a range is a mean over photon energy.", "These are the figures of the magnetic order that is given, and can change much with that order. The plasma energy and colour can be far off if the moments are false.", "The lowest plasmon is taken as the first energy at which ε₁ rises through zero with an ε₂ under 2, or under 5 if that zero is sharp. The strongest peak of energy loss can lie far higher. Over 8 eV ε₁ often grazes zero, so the plasmon can be many eV wide, and another zero could have counted. Its energy hasn't been tested against measurement."], "caution": "The crystal's structure or ground state is in some doubt; see the notes after the results.", "values": {"unscreened_plasma_energy_of_free_electrons_eV": 3.19, "least_unscreened_plasma_energy_over_polarisations_eV": 2.85, "polarisation_of_plasmon_and_onset": "across c", "lowest_plasmon_eV": 12.4, "interband_onset_eV": null, "reflectance_percent": {"450 nm": 64, "550 nm": 62, "633 nm": 61, "650 nm": 61}, "permittivity_at_633_nm": {"ε1": -6.2, "ε2": 22}, "interband_ε2": {"0.5 eV": 83, "0.75 eV": 50, "1 eV": 32, "1.25 eV": 24, "1.5 eV": 24, "2 eV": 21, "3 eV": 7.7, "5 eV": 6.6}, "plasmonic_quality_−ε1/ε2_at_633_nm": 0.28, "colour_CIELAB": {"L*": 83, "a*": 0, "b*": -2, "C*": 2}, "sunlight_absorbed_by_an_opaque_piece_percent": 36, "daylight_through_a_10_nm_film_percent": 22, "width_of_hyperbolic_range_eV": 0.0, "absorption_of_a_small_sphere_in_water_um2_per_um3": {"400 to 700 nm": 18, "700 to 1350 nm": 5.6}, "mean_interband_ε2_from_800_to_2500_nm": 39}, "structure": {"cell": {"a": 3.55, "c": 15.569}, "sites": [["Th", "1a", 0, 0, 0], ["Sc", "2h", 0.5, 0.5, 0.1434], ["Sc", "2h", 0.5, 0.5, 0.3832], ["Mg", "1b", 0, 0, 0.5], ["Mg", "2g", 0, 0, 0.2631]], "relaxed_in": "r²SCAN", "starting_structure": "a calculated one from the Alexandria database"}, "ground_state": {"method": "r²SCAN", "program": "dft", "energy_above_hull_meV_per_atom": 2, "magnetic_order": "ferromagnetic", "kind_of_order_is_decided_in_this_method": false}, "notes_on_the_results": {"notes": ["The free electrons' plasma energy is 3.19 eV (3.4 across c and 2.9 along c). The plasmon is given for light polarised across c, where the crystal conducts best. With the transitions between bands, the lowest plasmon lies at 12.40 eV, where that polarisation's ε₁ rises through zero and ε₂, with the free electrons' part, is 0.30.", "Up to 8 eV, the mean ε₂ of the transitions between bands has a local peak of 7.7 at 5.3 eV. For light polarised across c, the ε₂ of the transitions between bands is already over 1 at 0.3 eV, the lowest energy that is looked at, so no onset is given. A clear window, in which it stays under 1 just above the plasmon, is looked for only where the plasmon lies under 5 eV.", "At 633 nm, depending on the polarisation, it reflects 63% across c and 58% along c, a contrast of 5 points.", "The absorption of a small sphere of it in water has no strong, clear peak between 0.5 and 5 eV, but rises to 70 μm² per μm³ by 5 eV. The sphere's plasmon needs ε₁ near −3.5 and a small ε₂.", "The remaining notes are on the crystal's structure and ground state.", "The magnetic order is undecided, since the lowest states are too close to rank with confidence. DFT often gives a metal weak moments that the real one lacks, so this one's may not be real."]}, "run_times": {"this_property": ["r²SCAN single point with independent-particle optics (8 atoms, 484 k-points, 242-point k-mesh for the optics, 133 bands, k·p interpolation between the k-points, spin-polarised): 99 s on 4 vCPUs (AMD EPYC)."]}}